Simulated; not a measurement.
{"material": "P4/nmm LaOCl(001) on P6₃/mmc Ru(10-10)", "what": "A dielectric film's permittivity, and the inverse capacitance of its ideal interface, calculated in r²SCAN+rVV10", "check_against_measurements": "The interface capacitance from this method failed its check against measurements, so it is only an ideal, abrupt interface's and shouldn't be taken for a real device's. On six measured capacitors it did worse than guessing, being about 60 m²/F too low for two of amorphous Al₂O₃, for which sapphire stood in, and from 7 too low to 9 too high for the others. The permittivities were far better than guessing, but also missed the bars that were set beforehand: the static one through a few crystals with soft modes, and the electronic one narrowly.", "cell": {"method": "Both lattices are from r²SCAN+rVV10 in VASP, and the electrode is strained to fit the film. This is the pair's smallest fit, whose faces needn't be those that would grow. The learned potential PET-MAD, with D3's dispersion, relaxed 32 placings and chose the endings and how the two lie. r²SCAN+rVV10 in our DFT code then relaxed the stack to 0.01 eV/Å, within any symmetry that it nearly had, and with the electrode's last 3 Å held where that potential left it. The DFT runs have no spin. It wasn't searched for unstable modes, and nothing tests whether the two would react.", "film": {"bulk_lattice_lengths_A": [4.099, 4.099, 6.889], "atoms": 60, "thickness_between_outer_atoms_A": 32.8, "plane_at_the_interface_before_relaxing": "2 Cl"}, "electrode": {"bulk_lattice_lengths_A": [2.699, 2.699, 4.267], "atoms": 30, "thickness_between_outer_atoms_A": 10.1, "plane_at_the_interface_before_relaxing": "3 Ru", "strain_in_the_plane": "+1.2% and −3.9%"}, "shortest_distance_across": "2.39 Å, from the electrode's Ru to the film's Cl"}, "definitions": "The permittivity is along the film's normal. For a film of thickness t, 1/C per area is t/(ε ε₀) plus this one interface's inverse capacitance, and a capacitor's other interface adds its own. t counts from where the film would begin if all its atoms had the density of its middle, and each Å by which that plane is moved into the film adds 11.29/ε m²/F. A negative value only means that the film acts thinner than t. The added oxide thickness is the same quantity in Å of SiO₂. The electrode's imperfect screening is included. A small part of that, the Fermi level's rise within its bands, was worked out from its levels outside the program. Here t counts from 1.24 Å above the electrode's highest atom. Our DFT code's own output counts t from the input's dielectric_boundary, midway between the two sides, and lacks that small part, so it prints another value.", "with_relaxed_ions": {"method": "r²SCAN+rVV10, on 6×3 k-points with 0.15 eV of Gaussian smearing. A charged sheet over the film draws in 3×10¹² electrons per cm², and the values come from a straight line through the potential's change in the film. The ions relax in its field, at 0 K, with the film free along its normal and in shear but clamped in its plane. Constant forces cancel those that the first relaxation left.", "program": "Our DFT code (PAW, 500 eV)", "known_error": "The permittivity was a median of 4% from measurements at room temperature, on 39 crystals, but four of the five measured above 30 came out 18 to 110% too high. The inverse capacitance failed its check, and in trials on about 40 stacks a thicker film, a tighter relaxation or an electrode's finer k-mesh moved it by up to 0.8 m²/F, but for one that then fell into another structure.", "errors_from_the_lines_bend_and_any_leak_alone": {"permittivity": 0.03, "inverse_capacitance_m2_per_F": 0.05}, "static_permittivity": 10.5, "inverse_interface_capacitance_m2_per_F": -0.6, "added_oxide_thickness_A": -0.2}, "with_frozen_ions": {"method": "r²SCAN+rVV10, on 6×3 k-points with 0.15 eV of Gaussian smearing. A charged sheet over the film draws in 3×10¹² electrons per cm², and the values come from a straight line through the potential's change in the film. The ions are frozen.", "program": "Our DFT code (PAW, 500 eV)", "known_error": "The permittivity was 5% too high on average, against 36 measured crystals. This inverse capacitance wasn't compared with measurements. A k-mesh twice as fine moved it by up to 0.3 m²/F on ten electrodes. VASP repeated it within 0.5 on five of the six stacks that had a value in both codes.", "errors_from_the_lines_bend_and_any_leak_alone": {"permittivity": 0.002, "inverse_capacitance_m2_per_F": 0.03}, "electronic_permittivity": 3.95, "inverse_interface_capacitance_m2_per_F": -1.3, "added_oxide_thickness_A": -0.5}, "bulk_crystal": {"method": "The dielectric response of the film's bulk crystal in r²SCAN+rVV10, along the film's normal, at 0 K and in a fixed cell", "program": "our DFT code", "known_error": "Against measurements, the electronic value was 5% too high on average (41 crystals). The static one was a median of 5% off (43), but up to 60% too high where a mode is soft, and over three times too high in rutile.", "pressure_at_this_lattice_GPa": 0.2, "static_permittivity": 10.5, "electronic_permittivity": 3.95}, "structure": {"about": "As relaxed above. The first 60 atoms are the film's.", "cell_in_the_plane_A": [[4.099, 0.0], [0.0, 8.198]], "symbols": "Cl La O O La Cl Cl La O O La Cl Cl La O O La Cl Cl La O O La Cl Cl La O O La Cl Cl La O O La Cl Cl La O O La Cl Cl La O O La Cl Cl La O O La Cl Cl La O O La Cl Ru Ru Ru Ru Ru Ru Ru Ru Ru Ru Ru Ru Ru Ru Ru Ru Ru Ru Ru Ru Ru Ru Ru Ru Ru Ru Ru Ru Ru Ru", "positions_A": "2.02 0.00 50.98; -0.03 2.05 49.58; -0.03 0.00 48.37; 2.02 2.05 48.37; 2.02 0.00 47.16; -0.03 2.05 45.82; 2.01 0.00 44.01; -0.04 2.05 42.68; -0.04 0.00 41.46; 2.01 2.05 41.46; 2.01 0.00 40.25; -0.04 2.05 38.92; 2.01 0.00 37.11; -0.04 2.05 35.77; -0.04 0.00 34.56; 2.01 2.05 34.56; 2.01 0.00 33.35; -0.04 2.05 32.01; 2.00 0.00 30.20; -0.05 2.05 28.87; -0.05 0.00 27.66; 2.00 2.05 27.66; 2.00 0.00 26.44; -0.05 2.05 25.11; 2.00 0.00 23.30; -0.05 2.05 21.97; -0.05 8.19 20.75; 2.00 2.05 20.78; 2.00 0.01 19.53; -0.05 2.05 18.46; 2.02 4.10 50.98; -0.03 6.15 49.58; -0.03 4.10 48.37; 2.02 6.15 48.37; 2.02 4.10 47.16; -0.03 6.15 45.82; 2.01 4.10 44.01; -0.04 6.15 42.68; -0.04 4.10 41.46; 2.01 6.15 41.46; 2.01 4.10 40.25; -0.04 6.15 38.92; 2.01 4.10 37.11; -0.04 6.15 35.77; -0.04 4.10 34.56; 2.01 6.15 34.56; 2.01 4.10 33.35; -0.04 6.15 32.01; 2.00 4.10 30.20; -0.05 6.15 28.87; -0.05 4.10 27.66; 2.00 6.15 27.66; 2.00 4.10 26.44; -0.05 6.15 25.12; 2.00 4.11 23.30; 4.05 6.15 21.97; -0.05 4.12 20.75; 2.00 6.15 20.74; 2.00 4.10 19.53; 4.04 6.15 18.23; 1.96 6.15 6.00; 4.01 4.79 6.70; 1.96 4.79 8.24; 4.01 3.42 9.03; 1.96 6.15 10.62; 4.01 4.79 11.40; 1.96 4.78 12.99; 4.01 3.43 13.78; 1.96 6.15 15.27; 4.01 4.79 16.05; 1.96 0.69 6.00; 4.01 7.52 6.70; 1.96 7.52 8.24; 4.01 6.15 9.04; 1.96 0.68 10.61; 4.01 7.52 11.40; 1.96 7.53 12.99; 4.01 6.15 13.75; 1.96 0.69 15.30; 4.01 7.52 16.05; 1.96 3.42 6.00; 4.01 2.05 6.70; 1.96 2.05 8.24; 4.01 0.69 9.03; 1.96 3.42 10.61; 4.01 2.05 11.39; 1.96 2.05 12.99; 4.01 0.68 13.78; 1.96 3.42 15.30; 4.01 2.05 16.07"}, "run_times": ["structure search with the learned potential PET-MAD and D3 (90 atoms): 104 s on 16 vCPUs (AMD EPYC).", "r²SCAN+rVV10 relaxation of the stack in our DFT code (90 atoms): 541 s on 16 vCPUs (AMD EPYC).", "r²SCAN+rVV10 gating of the stack with frozen ions in our DFT code (90 atoms): 667 s on 16 vCPUs (AMD EPYC).", "r²SCAN+rVV10 gating of the stack with relaxed ions in our DFT code (90 atoms): 1,635 s on 32 vCPUs (AMD EPYC).", "r²SCAN+rVV10 dielectric response of the bulk crystal in our DFT code (6 atoms): 34 s on 16 vCPUs (AMD EPYC)."]}